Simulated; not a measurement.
{"formula": "SnS2", "space_group": "P-3m1", "property": "band gap", "method": {"name": "HSE06, without phonons or spin–orbit coupling, but for the values that name the coupling", "program": "dft", "known_error": "In our tests on 150 semiconductors to which it gave 1 to 4 eV, HSE06 missed the measured gap by 0.3 eV on average, and was up to about 1 eV too narrow in ionic ones."}, "notes": ["HSE06's band edges were sought on its k-mesh, at points where the ground state's bands lie at or near their edges, and where its own levels pointed to a narrower gap. So a place that symmetry doesn't fix is usually taken from those bands, and is only rough.", "The change that spin–orbit coupling makes to the gap is from HSE06 made self-consistent with it.", "Coordinates of k are in the reciprocal axes of the conventional cell."], "structure": {"cell": {"a": 3.661, "c": 5.965}, "sites": [["Sn", "1a", 0, 0, 0], ["S", "2d", "1/3", "2/3", 0.2455]], "relaxed_in": "r²SCAN+rVV10", "starting_structure": "a measured one from the Crystallography Open Database"}, "values": {"band_gap_eV": 2.32, "gap_type": "indirect", "valence_top_at": "near k = (0.09, 0.09, 0)", "conduction_bottom_at": "near k = (0, 0.47, 0.31)", "least_direct_gap_eV": 2.74, "least_direct_gap_at": "near k = (0, 0.46, 0.24)", "band_gap_with_spin_orbit_eV": 2.32, "least_direct_gap_with_spin_orbit_eV": 2.74}, "measured": ["The measured band gap is 2.34 eV, an indirect gap, extrapolated to 0 K, by optical absorption, on a single crystal, taken here to be of the form with space group P-3m1 (Kudrynskyi et al., Advanced Functional Materials, 2020).", "A measured gap includes the effects of vibrations and of spin–orbit coupling, which usually narrow it, and an optical one is lower again by the exciton's binding. Where the gap is indirect, a value that isn't said to be direct or indirect may be the lowest direct gap.", "Measured: band gap 2.17 eV.", "Measured: band gap 2.22 eV (hexagonal, 300 K).", "Measured: smallest direct gap 2.88 eV (CdI2 type, single crystal, forbidden direct transitions, optical absorption)."], "ground_state": {"method": "r²SCAN+rVV10", "program": "dft", "energy_above_hull_meV_per_atom": 0, "band_gap_eV": 1.73, "band_gap_with_spin_orbit_eV": 1.73, "magnetic_order": "none"}, "run_times": {"this_property": ["HSE06 single point with band energies, 2 runs (3 atoms): 10 s (75 k-points, bands at 4 k-points) and 15 s (196 k-points, bands at 3 k-points) on 16 vCPUs.", "HSE06+SOC single point with band energies (3 atoms, 75 k-points, bands at 4 k-points): 38 s on 16 vCPUs (Intel Xeon).", "Together these used 17 vCPU-minutes."]}}